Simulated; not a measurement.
{"formula": "Ba3B2S6", "space_group": "C2/m", "property": "refractive index and optical absorption", "method": {"name": "r²SCAN+rVV10 by independent particles, moved to HSE06's gap, without excitons, local fields, phonons or spin–orbit coupling", "program": "dft", "known_error": "In our tests on 54 crystals with direct gaps over 1.2 eV, it missed the refractive index measured below the gap by 3% on average, while Abbe numbers were about a quarter too high, and absorption near the edge was often only half the measured."}, "notes": ["Local fields, which are strong in a molecule or a molecular ion, would lower the index most along its bonds, and can halve the birefringence.", "The onsets share the error of HSE06's gap. In our tests on 150 semiconductors to which it gave 1 to 4 eV, HSE06 missed the measured gap by 0.3 eV on average, and was up to about 1 eV too narrow in ionic ones.", "Coordinates of k are in the reciprocal axes of the conventional cell.", "The remaining notes are on the crystal's structure and ground state.", "The gap in r²SCAN+rVV10 is typically 20 to 30% too narrow, by our tests."], "caution": "The crystal's structure or ground state is in some doubt; see the notes after the results.", "values": {"refractive_index_at_long_wavelengths": 2.15, "electronic_permittivity": 4.62, "refractive_index_at_589_nm": 2.24, "refractive_index_at_589_nm_by_polarisation": {"at 26° from a": 2.05, "along b": 2.33, "at 14° from c": 2.34}, "birefringence_at_long_wavelengths": 0.247, "birefringence_at_589_nm": 0.287, "abbe_number": 16, "onset_of_direct_absorption_at_1_per_μm_eV": 3.37, "onset_above_band_gap_eV": 0.18, "onset_of_direct_absorption_at_10_per_μm_eV": 3.9, "direct_absorption_at_589_nm_per_μm": 0, "efficiency_of_an_ideal_solar_cell_0.5_μm_thick_by_direct_absorption_percent": 1.7}, "structure": {"cell": {"a": 7.243, "b": 6.671, "c": 12.168, "beta": 101.53}, "sites": [["Ba", "2a", 0, 0, 0], ["Ba", "4i", 0.1754, 0, 0.3542], ["B", "4i", 0.2562, 0, 0.7626], ["S", "4i", 0.3041, 0, 0.6179], ["S", "8j", 0.2023, 0.2325, 0.8254]], "relaxed_in": "r²SCAN+rVV10", "starting_structure": "a calculated one from the Alexandria database"}, "ground_state": {"method": "r²SCAN+rVV10", "program": "dft", "energy_above_hull_meV_per_atom": 64, "magnetic_order": "none"}, "notes_on_the_results": {"notes": ["Every transition is moved up by 0.56 eV, which makes the least direct gap 3.31 eV, as in HSE06. The band gap in HSE06 is 3.18 eV, and without phonons nothing is absorbed between the two.", "The transition across r²SCAN+rVV10's least direct gap, at the zone-boundary point k = (1, 0, 0), is allowed: its Kane energy 2|p|²/m is 1.45 eV, as a mean over polarisations.", "Some polarisation reaches 1 per μm at 3.32 eV, and at 3.88 eV all of them do, a spread of 0.56 eV. The first polarisation lies along b and the last at 22° from a, 90° apart.", "Up to 10 eV, the mean ε₂, smoothed by 0.1 eV, has peaks of 5.0 at 5.5 eV and 5.7 at 6.9 eV.", "Sunlight (AM1.5G) offers 1.1 mA/cm² above the band gap of 3.18 eV, of which a film 500 nm thick on a mirror, with no reflection at its front, absorbs 0.6 by direct transitions. With only the radiative loss of a perfect absorber with that gap, a film's efficiency would be 1.7%.", "The remaining notes are on the crystal's structure and ground state.", "Another structure of this formula, one built by analogy with a form of Sr₃B₂S₆, in space group C2/c, lies 53 meV per atom below the crystal."]}, "run_times": {"this_property": ["HSE06 single point with band energies (11 atoms, 36 k-points, bands at 5 k-points): 15 s on 16 vCPUs (AMD EPYC).", "r²SCAN+rVV10 single point with independent-particle optics (11 atoms, 72 k-points, 36-point k-mesh for the optics, 104 bands, k·p interpolation between the k-points): 43 s on 4 vCPUs (AMD EPYC).", "r²SCAN+rVV10 single point with independent-particle optics (11 atoms, 72 k-points, 1 k-point for the optics, 38 empty bands): 29 s on 4 vCPUs (AMD EPYC).", "Together these used 8.8 vCPU-minutes."]}}